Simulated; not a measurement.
{"formula": "CsFeGaF6", "space_group": "Imma", "property": "relaxed structure and formation energy", "method": {"name": "r²SCAN+U (U = 2.5 eV on Fe)", "program": "dft", "known_error": "On oxides and halides with a U in our tests, it missed measured formation enthalpies by 0.03 eV per atom and volumes by 1% on average. Its competing phases and elements may have used any of our builds. Put on one zero, their energies agreed within 0.13 meV per atom in nine of ten, but about one magnetic run in fifty ended in another state."}, "notes": ["A learned potential took the relaxation's first steps, and DFT finished it. No distortion of lower symmetry was looked for, except any that an order of spins or orbitals brings, so the crystal may be unstable against one.", "The hull is built from a list of measured and predicted phases of these elements, in the same method. Most of those were relaxed by a learned potential and then loosely by DFT, which in a few left the potential's cell as it was.", "The energies of the metals with a U, and of O₂, F₂ and Cl₂, each have a shift that is fitted to measured formation enthalpies.", "In our tests on fluorides of Cr and Co, the method favoured the metal's higher valence by about 0.2 eV per metal atom, which bears on the energy above the hull.", "A label such as F1 counts that element's sites, in the structure's order.", "The formation energy is relative to bcc Cs, Fe's fitted energy, α-Ga and F₂'s fitted energy.", "Our list of phases has no other structure of this formula, so none was compared.", "In our tests on five chlorides and bromides, the gap in r²SCAN with a U was up to 1.5 eV too narrow. We have tested no fluoride, whose gap may be several eV too narrow.", "r²SCAN+U can choose the wrong magnetic order, or give one to a crystal that really has none."], "caution": "Some of these results are doubtful; see the notes after them.", "values": {"formation_energy_eV_per_atom": -2.902, "energy_above_hull_meV_per_atom": 0, "band_gap_eV": 2.89, "gap_is_direct": true, "least_direct_gap_eV": 2.89, "density_g_per_cm3": 4.41, "volume_Å3_per_atom": 15.59, "magnetic_order": "antiferromagnetic", "kind_of_order_is_decided_in_this_method": true, "net_moment_μB_per_formula_unit": 0.0, "dimensions_of_bonding": 3, "is_polar": false, "nearest_neighbours_Å": {"Ga–F": 1.87, "Fe–F": 2.0, "Cs–F": 3.12}, "neighbours": {"Cs": "10 F at 3.12 to 3.58 Å [4 more F at 3.73 to 3.74 Å]", "Fe": "6 F (2 at 2.00 and 4 at 2.11 Å) [FeF₆ octahedron, angles 83 to 97°]", "Ga": "6 F (4 at 1.87 and 2 at 1.92 Å) [GaF₆ octahedron]", "F1": "2 Fe at 2.00 Å (131° apart) and 1 Cs at 3.12 Å", "F2": "2 Ga at 1.92 Å (150° apart) and 1 Cs at 3.33 Å", "F3": "1 Ga at 1.87 Å, 1 Fe at 2.11 Å (Ga–F–Fe 135°) and 2 Cs at 3.14 and 3.58 Å"}, "shortest_distances_of_other_pairs_Å": {"Fe–Fe": 3.64, "Fe–Ga": 3.67, "Ga–Ga": 3.71}, "lowest_mixture_of_other_formulas": [{"formula": "CsGaF4", "space_group": "Pmmn", "share_of_atoms": 0.667, "formation_energy_eV_per_atom": -3.042, "structure_is_by_analogy": true}, {"formula": "FeF2", "space_group": "P4_2/mnm", "share_of_atoms": 0.333, "formation_energy_eV_per_atom": -2.537, "structure_is_from": "the Materials Project"}], "energy_above_that_mixture_meV_per_atom": -29}, "structure": {"cell": {"a": 7.271, "b": 7.426, "c": 10.393}, "sites": [["Cs", "4e", 0, 0.25, 0.631], ["Fe", "4c", 0.25, 0.25, 0.25], ["Ga", "4a", 0, 0, 0], ["F", "4e", 0, 0.25, 0.3305], ["F", "4e", 0, 0.25, 0.9514], ["F", "16j", 0.1833, 0.0374, 0.1237]], "relaxed_in": "r²SCAN+U (U = 2.5 eV on Fe)", "before_relaxation": {"source": "a guess, made by putting other elements into another crystal's structure, and relaxing or resizing it with learned potentials", "space_group": "Imma", "cell": {"a": 7.277, "b": 7.409, "c": 10.37}, "sites": [["Cs", "4e", 0, 0.25, 0.6288], ["Fe", "4c", 0.25, 0.25, 0.25], ["Ga", "4a", 0, 0, 0], ["F", "4e", 0, 0.25, 0.3265], ["F", "4e", 0, 0.25, 0.9522], ["F", "16j", 0.1847, 0.0355, 0.1243]]}}, "notes_on_the_results": {"notes": ["Through its 6 F, Fe shares corners with 2 Fe (Fe–F–Fe 131°) and 4 Ga. Through its 6 F, Ga shares corners with 4 Fe and 2 Ga (Ga–F–Ga 150°). That count leaves out Cs.", "Occupations of the d shells' natural orbitals, out of 1 for each spin, with U = 2.5 eV on Fe: Fe, majority 1.00 × 4, 0.99 and minority 0.99, 0.10, 0.06, 0.03 × 2.", "The electrons with a U may settle in several states, and this is the lowest that a search found in this cell.", "The band gap is direct, at Γ. The valence bands are as high at the zone-boundary point k = (0, 0, 1), to within 0.01 eV. Here k is in the reciprocal axes of the conventional cell."]}, "run_times": {"relaxation_and_ground_state": ["The learned potential PET-OMat, first guess at the structure, which DFT may not use (18 atoms): 13 s on 4 vCPUs (AMD EPYC).", "r²SCAN+U single point, 11 runs: from 8 s (18 atoms, 3×3×3 k-mesh, light settings) to 57 s (36 atoms, 16 k-points, spin-polarised, light settings) on 4 vCPUs (Intel Xeon), summing to 5.3 min.", "r²SCAN+U single point, 6 runs (spin-polarised): from 11 s to 24 s (both of those: 36 atoms, 16 k-points, light settings) on 16 vCPUs (Intel Xeon), summing to 1.8 min.", "r²SCAN+U search for the lowest filling of the orbitals, 2 runs (18 atoms, 2×2×2 k-mesh, spin-polarised, light settings): 32 to 99 s each on 4 vCPUs (Intel Xeon).", "r²SCAN+U relaxation (18 atoms, 45 k-points, spin-polarised, 6 steps): 18 s on 16 vCPUs (Intel Xeon).", "r²SCAN+U single point with band energies, 2 runs (18 atoms, 5×5×5 k-mesh, spin-polarised): 29 s (bands at 32 k-points) and 31 s (bands at 78 k-points) on 16 vCPUs (Intel Xeon).", "Together these used 81 vCPU-minutes."]}}